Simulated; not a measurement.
{"formula": "GdTc3O12", "space_group": "R3c", "property": "Mössbauer parameters", "of": {"nucleus": "155Gd"}, "method": {"name": "r²SCAN", "program": "dft", "known_error": "In our tests its isomer shifts missed 17 measured ones by 0.02 mm/s on average, of a range of 0.7."}, "notes": ["The parameters are for atoms at rest. Velocities are for the γ ray of 86.5 keV. The coupling is eQVzz, for the ground level's tabulated quadrupole moment Q of +1270 mb (Stone, IAEA, INDC(NDS)-0833, 2021).", "The isomer shift is against a source in SmPd₃, from the density at the nucleus by a straight line that is fitted to the measured shifts of 17 sites. Thirteen of those sites are in closely related silicides, and none is in an oxide. In our tests on three metals, Vzz was 0.4 to 1.6 times the measured one.", "Spin–orbit coupling is left out, which can move the gradients at and beside Gd. In our tests it moved some heavy elements' by next to nothing, and Bi's in Bi₂Se₃ by over half.", "The gradients are those of the magnetic state, whose order, uneven filling of the orbitals or slight distortion can give a site a gradient or an asymmetry that the structure's symmetry forbids.", "The remaining notes are on the crystal's structure and ground state.", "The gap in r²SCAN is typically 20 to 30% too narrow, by our tests.", "r²SCAN can choose the wrong magnetic order, or give one to a crystal that really has none."], "caution": "The crystal's structure or ground state is in some doubt; see the notes after the results.", "values": {"sites": {"Gd": {"isomer_shift_mm_per_s": 0.56, "quadrupole_coupling_mm_per_s": 5.13, "Vzz_1e21_V_per_m2": 11.7, "asymmetry": 0, "Vzz_axis": "along c"}}}, "structure": {"cell": {"a": 10.598, "c": 21.34}, "sites": [["Gd", "6a", 0, 0, 0], ["Tc", "18b", 0.0419, 0.2663, 0.1402], ["O", "18b", 0.0067, 0.1665, 0.071], ["O", "18b", 0.1215, 0.2071, 0.1914], ["O", "18b", 0.0886, 0.3094, 0.8387], ["O", "18b", 0.1607, 0.4516, 0.1251]], "relaxed_in": "r²SCAN", "starting_structure": "a guess, made by putting other elements into another crystal's structure, and relaxing or resizing it with learned potentials"}, "ground_state": {"method": "r²SCAN", "program": "dft", "energy_above_hull_meV_per_atom": 0, "magnetic_order": "ferromagnetic", "kind_of_order_is_decided_in_this_method": false}, "notes_on_the_results": {"notes": ["No hyperfine field is given, since in our tests at Eu and Gd its contact part was 3 to 8 times the whole measured field.", "The remaining notes are on the crystal's structure and ground state.", "The crystal's relaxation moved far from the starting structure.", "The magnetic order is undecided, since the lowest states are too close to rank with confidence. The spins lie 7.1 Å or more apart and hardly couple, so they would be paramagnetic at all but the lowest temperatures."]}, "run_times": {"this_property": ["r²SCAN single point with electric field gradients, 2 runs (32 atoms, 4×4×4 k-mesh, spin-polarised): 5.6 to 12 min each on 16 vCPUs."]}}